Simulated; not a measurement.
{"material": "amorphous SiO₂/largely crystalline HfO₂ with an oxide layer of 50% Gd and 50% P", "family": "dipole layers between amorphous silica and largely crystalline hafnia", "design": {"dopant": "P", "codopant": "Gd", "share": 50}, "added_cations_1e14_per_cm2": {"Gd": 3.63, "P": 3.63}, "method": "Learned potentials made this structure. NEP89 quenched the two films, and PET-MAD relaxed them, and then, with every mass set to 25 u, melted the middle of the stack at 5000 K, held it at 3200 K for 4.5 ps, cooled it to 1400 K in 9 ps and then to 100 K, and relaxed it. r²SCAN in VASP at 420 eV (PAW, Γ point, dipole correction) then relaxed it for up to 12 steps, towards 0.12 eV/Å. Atoms tagged 0 stayed where the potentials put them, and those tagged 2 moved as one body. A threshold shift is the vacuum step of a blank, which is the same stack with a layer of HfO₂, less this stack's. The learned potential is poor for open 4f shells, so it melted Y in place of Gd, and only the DFT relaxation tells the two apart. There Gd is trivalent, with its 4f electrons held in the core, so their levels are left out of the gap. In trials with P alone, no chain of bonds joined the silica to the hafnia in 3 of 16 cells. The shift of such a cell is that of two separate faces with the oxide between them, and not of a bonded gate stack. Our DFT code has no PAW file of Eu, Gd or Yb with 4f in the core, so VASP calculated these cells. The undoped ones are our DFT code's.", "check_against_measurements": "This method missed its check: for six elements, differences between mean shifts were 0.32 V off, where 0.25 was allowed and predicting no change gives 0.44. That supports a large change's direction, and not its size. The other quantities are unchecked. Measured with Gd alone, in other stacks: about −0.35 V from a cap of unknown dose, though +0.11 V without the gate's silicon overlayer (Caraveo-Frescas et al., Applied Physics Letters, 2012). No measured shift was compared for P.", "limits": "There is no silicon channel, gate metal or fixed charge, and the layer was put at the interface by hand. The potentials have no explicit long-range electrostatics. PET-MAD's energies favour large dipoles more than r²SCAN's do, so it probably exaggerates differences between layers. The slab's free faces can set its gap. The melt's height is fixed by an assumed volume for each oxide, which the added thickness mostly repeats.", "note": "This is one small glass. Its step scatters from glass to glass by 0.6 to 1.2 V, depending on the layer, so only the mean of many is a prediction. A state's shares are of its weight inside VASP's PAW spheres, and another division would give other shares.", "zero_of_the_shifts": "The blank only adds HfO₂ to HfO₂, which should shift nothing, yet its vacuum step lies 0.26 ± 0.05 V from that of the stack with no layer, for an unknown cause. So the zero of these shifts is unsure by about that much, and those from the blank were mostly more negative than the measured ones.", "threshold_shift_of_all_cells_V": {"mean": -0.364, "standard_error": 0.089, "cells": 127, "mean_from_the_stack_with_no_layer": -0.092}, "r2SCAN": {"vacuum_step_hafnia_less_silica_eV": -1.413, "slab_gap_eV": 4.042, "highest_filled_state_shares": {"Si": 0.01, "O": 0.94, "Hf": 0.0, "Gd": 0.05, "P": 0.0}, "lowest_empty_state_shares": {"Si": 0.0, "O": 0.14, "Hf": 0.86, "Gd": 0.01, "P": 0.0}, "threshold_shift_V": -0.52, "largest_force_left_eV_per_angstrom": 0.23, "dopants": {"Gd": {"effective_coordination_number": 5.29, "oxygen_bond_angstrom": 2.287, "share_of_its_oxygens_on_Si": 0.29, "share_of_its_oxygens_on_Hf": 0.48}, "P": {"effective_coordination_number": 3.9, "oxygen_bond_angstrom": 1.532, "share_of_its_oxygens_on_Si": 0.2, "share_of_its_oxygens_on_Hf": 0.33}}, "Si_O_Si_bridges": 42, "oxygens_on_one_Si": 12, "O_O_bonds": 0}, "structure_from_the_learned_potentials": {"cell_angstrom": [10.5, 10.5, 30.0], "elements": "Si O O O O Si Si O O O Si O Si O O Si Si O Si Si O O O O O O O Si O O Si O O O O O O O Si O Si Si O O Si O Si O O O O Si O O O O Si O O O Si O O Si O O Si O O Si Si Si O Hf Hf O O O O O O O O Hf O Hf O O O O O Hf O Hf O Hf O O O O O Hf Hf O O Hf Hf O O O O O Hf Hf O O O O Hf Hf O O O O Hf Hf O O O O Hf Hf O O Hf Hf O Hf Hf O O O Hf O O O Gd Gd O O O P O O O O O Gd O O O P O O P O P Gd", "tags": "000001011011011100101010101100101100001101100101011011011110000110100100221222121111112221212121122121112212111222111122122112111222222112212211111111111111111111111111", "positions_angstrom": [[2.89, 8.423, 5.956], [7.888, 6.806, 6.304], [8.286, 2.009, 7.282], [9.665, 8.575, 5.808], [4.387, 8.602, 5.38], [9.672, 0.731, 14.703], [6.776, 9.222, 8.837], [4.184, 3.571, 9.8], [0.956, 3.548, 13.527], [8.072, 8.752, 7.973], [10.031, 9.632, 12.364], [0.064, 5.381, 11.768], [1.938, 3.24, 7.023], [6.896, 10.251, 10.024], [0.016, 1.904, 15.388], [7.852, 6.441, 9.717], [1.843, 8.073, 8.497], [3.144, 2.26, 6.543], [9.82, 6.772, 12.2], [1.388, 6.0, 6.497], [5.693, 1.81, 10.72], [4.971, 0.527, 5.79], [0.193, 8.163, 12.072], [1.742, 9.541, 5.598], [6.642, 5.508, 10.596], [8.966, 5.626, 8.492], [8.79, 6.886, 10.918], [0.493, 3.408, 15.094], [0.643, 9.047, 7.956], [0.4, 2.81, 6.718], [0.412, 1.418, 10.316], [2.182, 4.626, 6.26], [3.066, 8.415, 12.53], [9.91, 4.504, 15.557], [7.006, 9.18, 5.545], [5.868, 2.868, 6.235], [1.496, 6.551, 8.029], [10.315, 5.756, 6.2], [2.766, 7.592, 13.915], [4.545, 7.005, 10.858], [8.16, 8.385, 6.379], [5.658, 0.209, 11.001], [8.402, 1.291, 13.894], [10.125, 0.452, 6.328], [8.85, 5.644, 6.868], [2.064, 1.618, 10.27], [0.329, 9.528, 6.418], [2.311, 8.19, 10.025], [4.987, 1.571, 8.294], [10.402, 2.767, 11.128], [2.11, 6.102, 13.82], [9.874, 1.693, 7.3], [10.47, 0.097, 11.11], [5.806, 0.019, 12.562], [2.157, 7.042, 5.52], [6.745, 7.63, 9.439], [3.579, 8.375, 11.014], [2.194, 4.009, 11.308], [9.378, 6.661, 13.727], [5.635, 9.435, 7.71], [4.702, 1.822, 6.702], [6.578, 3.609, 8.596], [3.113, 8.473, 7.573], [0.699, 3.941, 11.957], [8.455, 9.438, 12.625], [1.97, 3.516, 8.608], [2.64, 3.147, 10.016], [10.328, 1.296, 8.784], [8.047, 4.34, 6.404], [5.453, 2.685, 9.381], [7.188, 3.207, 7.126], [5.518, 9.542, 6.097], [3.566, 2.151, 22.792], [0.066, 0.681, 24.185], [1.823, 2.85, 17.925], [7.062, 2.15, 22.797], [5.311, 4.638, 24.562], [5.317, 7.079, 24.613], [5.422, 8.637, 20.939], [5.318, 9.888, 24.558], [5.368, 0.804, 20.429], [10.112, 9.361, 18.426], [8.713, 8.721, 20.978], [3.33, 0.3, 20.526], [0.107, 1.592, 18.195], [10.4, 2.209, 20.251], [0.063, 4.678, 22.605], [0.06, 7.402, 22.8], [0.071, 9.93, 22.601], [0.49, 3.864, 18.94], [1.818, 9.885, 24.556], [3.696, 7.667, 20.112], [3.563, 4.679, 22.606], [3.44, 4.407, 20.477], [0.064, 2.153, 22.799], [6.768, 4.974, 20.438], [2.026, 8.727, 21.034], [3.564, 7.4, 22.802], [8.812, 4.638, 24.56], [8.325, 6.048, 19.865], [7.068, 7.398, 22.794], [8.939, 0.362, 17.92], [8.868, 7.636, 18.736], [7.202, 1.171, 18.662], [1.818, 1.826, 24.608], [3.567, 0.68, 24.183], [5.606, 2.287, 18.952], [8.81, 7.082, 24.62], [7.518, 9.152, 18.64], [0.1, 7.421, 19.743], [3.962, 5.429, 16.254], [3.57, 9.924, 22.602], [7.064, 5.932, 24.189], [8.812, 3.268, 23.087], [5.299, 3.423, 20.873], [3.551, 9.496, 19.192], [3.716, 6.982, 18.203], [8.968, 3.457, 20.956], [7.063, 0.683, 24.188], [8.814, 8.518, 23.085], [3.332, 2.16, 19.273], [1.812, 4.634, 24.561], [8.818, 9.891, 24.553], [5.024, 5.95, 20.39], [7.128, 10.255, 13.934], [1.813, 8.516, 23.084], [1.899, 8.311, 15.012], [9.141, 0.597, 20.211], [3.115, 4.533, 18.373], [5.312, 1.831, 24.615], [5.313, 3.27, 23.087], [5.317, 8.516, 23.086], [1.808, 7.077, 24.614], [7.065, 9.928, 22.604], [0.059, 5.93, 24.19], [6.993, 10.006, 20.393], [1.703, 3.425, 21.047], [1.815, 3.268, 23.085], [3.561, 5.93, 24.192], [2.375, 6.074, 20.524], [8.812, 1.831, 24.614], [7.065, 4.676, 22.606], [0.136, 9.417, 20.429], [6.643, 4.051, 18.668], [4.682, 2.726, 14.669], [8.948, 6.734, 16.982], [3.656, 4.59, 14.275], [7.847, 4.878, 16.349], [4.415, 9.706, 10.577], [4.878, 4.984, 12.35], [6.575, 8.383, 14.698], [5.56, 6.06, 11.574], [8.989, 10.388, 15.946], [4.814, 2.116, 17.088], [1.874, 3.463, 15.992], [4.408, 7.13, 14.274], [0.122, 10.332, 13.734], [0.166, 5.437, 20.491], [1.634, 6.098, 17.072], [6.011, 0.71, 15.389], [6.443, 5.855, 14.906], [3.082, 5.841, 17.413], [1.32, 0.709, 20.512], [6.309, 7.01, 12.632], [5.602, 2.141, 15.734], [6.852, 3.014, 15.947], [5.964, 7.107, 14.214], [0.256, 6.834, 15.438]]}, "structure_after_r2SCAN": {"cell_angstrom": [10.5, 10.5, 30.0], "elements": "Si O O O O Si Si O O O Si O Si O O Si Si O Si Si O O O O O O O Si O O Si O O O O O O O Si O Si Si O O Si O Si O O O O Si O O O O Si O O O Si O O Si O O Si O O Si Si Si O Hf Hf O O O O O O O O Hf O Hf O O O O O Hf O Hf O Hf O O O O O Hf Hf O O Hf Hf O O O O O Hf Hf O O O O Hf Hf O O O O Hf Hf O O O O Hf Hf O O Hf Hf O Hf Hf O O O Hf O O O Gd Gd O O O P O O O O O Gd O O O P O O P O P Gd", "tags": "000001011011011100101010101100101100001101100101011011011110000110100100221222121111112221212121122121112212111222111122122112111222222112212211111111111111111111111111", "positions_angstrom": [[2.89, 8.423, 5.956], [7.888, 6.806, 6.304], [8.286, 2.009, 7.282], [9.665, 8.575, 5.808], [4.387, 8.602, 5.38], [9.953, 0.692, 14.42], [6.776, 9.222, 8.837], [4.22, 3.586, 9.769], [1.192, 3.484, 13.485], [8.072, 8.752, 7.973], [10.299, 9.492, 12.213], [0.048, 5.202, 11.758], [1.938, 3.24, 7.023], [6.972, 10.327, 9.942], [0.18, 1.839, 15.292], [7.913, 6.45, 9.716], [1.843, 8.073, 8.497], [3.144, 2.26, 6.543], [9.902, 6.651, 12.185], [1.388, 6.0, 6.497], [5.716, 1.823, 10.729], [4.971, 0.527, 5.79], [0.389, 7.972, 12.064], [1.742, 9.541, 5.598], [6.705, 5.525, 10.538], [8.966, 5.626, 8.492], [8.9, 6.844, 10.897], [0.766, 3.316, 15.069], [0.643, 9.047, 7.956], [0.4, 2.81, 6.718], [0.535, 1.297, 10.255], [2.182, 4.626, 6.26], [3.23, 8.528, 12.469], [10.307, 4.482, 15.545], [7.006, 9.18, 5.545], [5.868, 2.868, 6.235], [1.496, 6.551, 8.029], [10.315, 5.756, 6.2], [3.06, 7.696, 13.868], [4.604, 7.022, 10.785], [8.16, 8.385, 6.379], [5.756, 0.216, 10.97], [8.724, 1.274, 13.577], [10.125, 0.452, 6.328], [8.85, 5.644, 6.868], [2.177, 1.567, 10.179], [0.329, 9.528, 6.418], [2.368, 8.211, 10.004], [4.987, 1.571, 8.294], [10.522, 2.568, 11.184], [2.418, 6.204, 13.686], [9.874, 1.693, 7.3], [10.72, -0.136, 10.896], [6.006, -0.065, 12.496], [2.157, 7.042, 5.52], [6.81, 7.67, 9.501], [3.67, 8.408, 10.946], [2.264, 3.943, 11.293], [9.485, 6.527, 13.72], [5.635, 9.435, 7.71], [4.702, 1.822, 6.702], [6.578, 3.609, 8.596], [3.113, 8.473, 7.573], [0.766, 3.811, 11.931], [8.725, 9.353, 12.488], [1.97, 3.516, 8.608], [2.697, 3.118, 9.97], [10.328, 1.296, 8.784], [8.047, 4.34, 6.404], [5.479, 2.679, 9.38], [7.188, 3.207, 7.126], [5.518, 9.542, 6.097], [4.303, 2.303, 22.371], [0.802, 0.832, 23.764], [2.529, 2.768, 17.688], [7.798, 2.302, 22.375], [6.047, 4.79, 24.14], [6.053, 7.231, 24.191], [6.11, 8.794, 20.54], [6.054, 10.039, 24.137], [6.076, 0.929, 20.069], [10.732, 9.479, 18.038], [9.441, 8.851, 20.571], [4.055, 0.352, 20.123], [0.791, 1.609, 17.859], [11.057, 2.291, 19.908], [0.799, 4.83, 22.183], [0.797, 7.554, 22.378], [0.808, 10.081, 22.179], [1.161, 3.833, 18.605], [2.555, 10.036, 24.134], [4.438, 7.784, 19.609], [4.3, 4.831, 22.185], [4.175, 4.582, 20.104], [0.8, 2.305, 22.377], [7.498, 5.089, 20.046], [2.789, 8.898, 20.601], [4.3, 7.551, 22.381], [9.548, 4.79, 24.139], [9.049, 6.169, 19.587], [7.805, 7.55, 22.372], [9.571, 0.477, 17.52], [9.495, 7.805, 18.492], [7.893, 1.356, 18.287], [2.554, 1.978, 24.187], [4.303, 0.832, 23.762], [6.269, 2.408, 18.611], [9.546, 7.234, 24.198], [8.166, 9.334, 18.305], [0.817, 7.584, 19.353], [4.187, 5.339, 15.79], [4.306, 10.076, 22.18], [7.801, 6.084, 23.768], [9.549, 3.42, 22.666], [6.03, 3.565, 20.473], [4.294, 9.598, 18.723], [4.316, 6.964, 17.724], [9.645, 3.562, 20.575], [7.799, 0.834, 23.766], [9.55, 8.67, 22.663], [4.079, 2.18, 18.982], [2.548, 4.786, 24.139], [9.554, 10.043, 24.131], [5.78, 6.095, 19.928], [7.433, 10.239, 13.782], [2.55, 8.667, 22.663], [2.158, 8.391, 14.962], [9.802, 0.705, 19.831], [3.712, 4.548, 18.045], [6.048, 1.983, 24.193], [6.05, 3.422, 22.666], [6.053, 8.668, 22.664], [2.544, 7.229, 24.193], [7.801, 10.08, 22.182], [0.796, 6.082, 23.769], [7.708, 10.201, 20.02], [2.473, 3.596, 20.65], [2.551, 3.42, 22.663], [4.298, 6.082, 23.77], [3.132, 6.247, 20.106], [9.548, 1.983, 24.193], [7.802, 4.828, 22.184], [0.871, 9.542, 20.005], [7.324, 4.189, 18.263], [5.101, 2.775, 14.373], [9.406, 6.849, 16.794], [3.626, 4.322, 13.918], [8.177, 5.035, 16.102], [4.526, 9.721, 10.489], [4.963, 5.027, 12.258], [6.957, 8.416, 14.564], [5.638, 6.11, 11.506], [9.256, 10.291, 15.609], [5.338, 2.305, 16.811], [2.259, 3.28, 15.759], [4.681, 7.487, 14.28], [0.456, 10.327, 13.481], [0.904, 5.545, 20.033], [2.065, 6.091, 16.926], [6.412, 0.797, 15.176], [6.622, 5.944, 14.782], [3.541, 5.823, 17.058], [2.037, 0.837, 20.076], [6.404, 7.062, 12.523], [6.061, 2.258, 15.421], [7.335, 3.088, 15.559], [6.182, 7.212, 14.131], [0.61, 6.848, 15.302]]}, "run_times": ["melt and quench of 2 cells with the learned potential PET-MAD, 64 runs (168 atoms): 2,026 to 5,715 s each on 4 vCPUs (AMD EPYC, Intel Xeon).", "r²SCAN relaxation in VASP, 127 runs (168 atoms): 1,042 to 12,945 s each on 16 vCPUs (AMD EPYC, Intel Xeon).", "HSE06 single point in VASP, 4 runs (168 atoms): 2,112 to 3,821 s each on 16 vCPUs (AMD EPYC)."]}